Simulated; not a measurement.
{"formula": "Ba2SnGe3", "space_group": "Fmmm", "property": "plasma frequency and Fermi velocity", "method": {"name": "r²SCAN", "program": "The DFT code and BoltzTraP2 26.3.1", "known_error": "In our tests on 28 metals, its plasma frequencies missed the measured ones by 13% in the median and were mostly too high, most of all in the magnets Fe and FeSn, at 1.7 and 2.6 times the measured."}, "notes": ["BoltzTraP2 interpolated the bands from 1763 irreducible k-points. The sums over the Fermi surface are at 300 K, without spin–orbit coupling. The plasma frequency is Drude's, unscreened. All electrons are taken to have one mean free path λ, which isn't calculated. Correlations that make electrons heavier are left out."], "structure": {"cell": {"a": 8.658, "b": 9.925, "c": 17.194}, "sites": [["Ba", "8f", 0.25, 0.25, 0.25], ["Ba", "8h", 0, 0.2478, 0], ["Sn", "8i", 0, 0, 0.1645], ["Ge", "8i", 0, 0, 0.3418], ["Ge", "16n", 0.2393, 0, 0.4254]], "relaxed_in": "r²SCAN", "starting_structure": "a calculated one from the Alexandria database"}, "values": {"plasma_frequency_eV": 3.74, "rms_fermi_velocity_1e5_m_per_s": 6.18, "resistivity_times_mean_free_path_1e-16_ohm_m2": 23.0, "lowest_plasma_frequency_eV": 2.65, "highest_plasma_frequency_eV": 4.56, "resistivity_times_mean_free_path_along_best_axis_1e-16_ohm_m2": 16.6, "resistivity_times_mean_free_path_along_worst_axis_1e-16_ohm_m2": 41.6}, "ground_state": {"method": "r²SCAN", "program": "dft", "energy_above_hull_meV_per_atom": 103, "magnetic_order": "none"}, "notes_on_the_results": {"notes": ["The plasma frequency is 4.56 eV along c, 3.76 along a and 2.65 along b, with a root mean square of 3.74. On their own k-mesh, these sums have 0.43 states per eV and atom at the Fermi level.", "The resistivity times λ is 16.6 × 10⁻¹⁶ Ω m² along c, 21.8 along a and 41.6 along b, with a harmonic mean of 23.0."]}, "run_times": {"this_property": ["r²SCAN single point with band energies, 9 runs (12 atoms, 128 k-points): from 10 s (bands at 42 k-points) to 80 s (bands at 1,763 k-points) on 16 vCPUs (AMD EPYC), summing to 4.6 min.", "BoltzTraP2, band interpolation and Boltzmann transport, 5 runs (12 atoms, 7 bands): from 4 s (42 irreducible k-points) to 17 s (1,763 irreducible k-points) on 4 vCPUs (Intel Xeon), summing to 39 s.", "Together these used 76 vCPU-minutes."]}}